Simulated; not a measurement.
{"formula": "ZrSnSe3S", "space_group": "Pmn2_1", "property": "band gap", "method": {"name": "HSE06, without phonons or spin–orbit coupling, but for the values that name the coupling", "program": "dft", "known_error": "In our tests on 27 semiconductors to which it gave under 1 eV, HSE06 missed the measured gap by 0.2 eV on average."}, "notes": ["HSE06's band edges were sought on its k-mesh, at points where the ground state's bands lie at or near their edges, and where its own levels pointed to a narrower gap. So a place that symmetry doesn't fix is usually taken from those bands, and is only rough.", "The change that spin–orbit coupling makes to the gap is from HSE06 made self-consistent with it.", "In our tests on 16 gaps under 4 eV, HSE06 with the coupling was 0.2 eV narrower than measured on average, and it can be 1 eV narrower in an ionic crystal.", "Coordinates of k are in the reciprocal axes of the conventional cell."], "structure": {"cell": {"a": 3.757, "b": 6.654, "c": 12.349}, "sites": [["Zr", "2a", 0, 0.0731, 0], ["Sn", "2a", 0, 0.4392, 0.4728], ["Se", "2a", 0, 0.4261, 0.1111], ["Se", "2a", 0, 0.7475, 0.8572], ["Se", "2a", 0, 0.7767, 0.3587], ["S", "2a", 0, 0.0866, 0.6029]], "relaxed_in": "r²SCAN+rVV10", "starting_structure": "a calculated one from the Open Quantum Materials Database"}, "values": {"band_gap_eV": 0.44, "gap_type": "indirect", "valence_top_at": "Γ", "conduction_bottom_at": "near k = (0.47, 0.5, 0)", "least_direct_gap_eV": 0.92, "least_direct_gap_at": "Γ", "band_gap_with_spin_orbit_eV": 0.33, "least_direct_gap_with_spin_orbit_eV": 0.82}, "ground_state": {"method": "r²SCAN+rVV10", "program": "dft", "energy_above_hull_meV_per_atom": 74, "band_gap_eV": 0.06, "band_gap_with_spin_orbit_eV": 0.0, "magnetic_order": "none"}, "notes_on_the_results": {"notes": ["The remaining notes are on the crystal's structure and ground state.", "Spin–orbit coupling takes the ground state's density of states at the Fermi level from 0.00 to 0.04 per eV per atom."]}, "run_times": {"this_property": ["HSE06 single point with band energies, 3 runs (12 atoms): from 16 s (18 k-points, bands at 1 k-point) to 43 s (48 k-points, bands at 4 k-points) on 16 vCPUs (AMD EPYC), summing to 84 s.", "HSE06+SOC single point with band energies (12 atoms, 18 k-points, bands at 1 k-point): 74 s on 32 vCPUs (AMD EPYC).", "Together these used 62 vCPU-minutes."]}}